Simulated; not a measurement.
{"material": "amorphous SiO₂/largely crystalline HfO₂ with an oxide layer of 75% Sm and 25% Zr", "family": "dipole layers between amorphous silica and largely crystalline hafnia", "design": {"dopant": "Zr", "codopant": "Sm", "share": 75}, "added_cations_1e14_per_cm2": {"Sm": 5.44, "Zr": 1.81}, "method": "Learned potentials made this structure. NEP89 quenched the two films, and PET-MAD relaxed them, and then, with every mass set to 25 u, melted the middle of the stack at 5000 K, held it at 3200 K for 4.5 ps, cooled it to 1400 K in 9 ps and then to 100 K, and relaxed it. r²SCAN in our DFT code at 500 eV (PAW, Γ point, dipole correction) then relaxed it for up to 12 steps, towards 0.12 eV/Å. Atoms tagged 0 stayed where the potentials put them, and those tagged 2 moved as one body. The undoped stacks' and crystalline oxides' values were calculated beforehand in our DFT code, with the same PAW files. A threshold shift is the vacuum step of a blank, which is the same stack with a layer of HfO₂, less this stack's. The learned potential is poor for open 4f shells, so it melted Y in place of Sm, and only the DFT relaxation tells the two apart. There Sm is trivalent, with its 4f electrons held in the core, so their levels are left out of the gap.", "check_against_measurements": "This method missed its check: for six elements, differences between mean shifts were 0.32 V off, where 0.25 was allowed and predicting no change gives 0.44. That supports a large change's direction, and not its size. The other quantities are unchecked. No measured shift was compared for Sm. No measured shift was compared for Zr.", "limits": "There is no silicon channel, gate metal or fixed charge, and the layer was put at the interface by hand. The potentials have no explicit long-range electrostatics. PET-MAD's energies favour large dipoles more than r²SCAN's do, so it probably exaggerates differences between layers. The slab's free faces can set its gap. The melt's height is fixed by an assumed volume for each oxide, which the added thickness mostly repeats.", "note": "This is one small glass. Its step scatters from glass to glass by 0.6 to 1.2 V, depending on the layer, so only the mean of many is a prediction. A state's shares are as our DFT code divides it among the atoms, and another division would give other shares.", "caution": "Some of these results are doubtful; see the notes after them.", "zero_of_the_shifts": "The blank only adds HfO₂ to HfO₂, which should shift nothing, yet its vacuum step lies 0.26 ± 0.05 V from that of the stack with no layer, for an unknown cause. So the zero of these shifts is unsure by about that much, and those from the blank were mostly more negative than the measured ones.", "threshold_shift_of_all_cells_V": {"mean": -0.406, "standard_error": 0.067, "cells": 128, "mean_from_the_stack_with_no_layer": -0.142}, "r2SCAN": {"vacuum_step_hafnia_less_silica_eV": -0.718, "slab_gap_eV": 4.235, "highest_filled_state_shares": {"Si": 0.0, "O": 0.96, "Hf": 0.04, "Sm": 0.0, "Zr": 0.0}, "lowest_empty_state_shares": {"Si": 0.01, "O": 0.41, "Hf": 0.52, "Sm": 0.02, "Zr": 0.05}, "threshold_shift_V": -0.678, "largest_force_left_eV_per_angstrom": 0.069, "dopants": {"Sm": {"effective_coordination_number": 5.25, "oxygen_bond_angstrom": 2.327, "share_of_its_oxygens_on_Si": 0.58, "share_of_its_oxygens_on_Hf": 0.58}, "Zr": {"effective_coordination_number": 5.22, "oxygen_bond_angstrom": 2.064, "share_of_its_oxygens_on_Si": 0.09, "share_of_its_oxygens_on_Hf": 1.0}}, "Si_O_Si_bridges": 40, "oxygens_on_one_Si": 16, "O_O_bonds": 0}, "structure_from_the_learned_potentials": {"cell_angstrom": [10.5, 10.5, 29.0], "elements": "Si O O Si O O O O O O O O O O Si O O O O Si O Si O Si O O O Si O O Si O Si Si O O O O O Si O O Si Si Si Si Si O O O O O O Si Si O O O Si Si Si Si O O O O O O Si Si O O O O Hf O O Hf Hf O O Hf O O O O O Hf Hf O O Hf Hf O O Hf O O O O O Hf O O O Hf Hf Hf O O Hf O O O Hf O O O O O O O O Hf O Hf Hf Hf Hf O O O O O O O O Hf Hf Hf Hf O O O O O O O Sm O Sm O O Sm Zr O O Sm O O Sm Sm O Zr O", "tags": "100111110011010010000000101011011001100100010100000110010011110011111001221221222221111112221121211121212221121212221122112211212111221212221111111111111111111111111", "positions_angstrom": [[5.551, 5.447, 9.904], [6.033, 1.217, 6.289], [3.886, 8.082, 8.605], [2.982, 1.517, 11.612], [1.543, 0.839, 11.578], [1.367, 6.739, 12.25], [10.119, 0.48, 9.856], [6.426, 4.09, 10.229], [4.447, 2.524, 8.015], [1.002, 2.716, 5.252], [2.322, 9.511, 16.339], [7.085, 1.63, 10.498], [8.086, 0.843, 7.975], [1.571, 7.867, 9.801], [3.244, 1.565, 8.545], [6.092, 9.52, 7.821], [0.484, 4.192, 12.392], [9.304, 9.105, 8.024], [6.905, 5.936, 6.017], [1.547, 9.244, 5.856], [5.449, 5.414, 8.268], [9.769, 4.477, 8.485], [0.288, 3.91, 7.384], [2.596, 6.413, 5.979], [6.897, 10.155, 12.351], [10.462, 9.365, 5.577], [7.95, 9.668, 10.119], [6.982, 0.121, 6.991], [3.978, 4.081, 16.253], [4.08, 5.301, 10.539], [2.14, 1.703, 5.867], [8.69, 3.586, 11.479], [4.267, 5.453, 15.308], [4.805, 9.402, 8.792], [7.857, 9.764, 5.923], [8.7, 3.29, 8.965], [2.993, 8.704, 11.881], [8.753, 5.523, 7.794], [1.642, 5.239, 5.381], [1.289, 9.763, 15.058], [5.622, 3.816, 6.116], [9.032, 7.354, 5.96], [8.516, 5.862, 6.23], [6.748, 0.083, 10.829], [4.952, 2.414, 6.465], [0.06, 0.231, 11.438], [9.152, 8.893, 6.388], [4.192, 6.049, 5.959], [2.104, 0.169, 5.315], [2.278, 7.878, 5.274], [9.487, 4.816, 5.369], [3.137, 2.006, 10.086], [0.239, 9.102, 11.673], [5.515, 5.344, 6.632], [2.284, 7.912, 8.356], [5.403, 9.856, 10.245], [2.138, 6.531, 7.534], [2.01, 1.713, 7.503], [8.93, 10.343, 8.973], [1.535, 8.089, 11.424], [9.816, 4.795, 11.42], [7.7, 3.14, 10.246], [3.814, 0.082, 8.383], [1.738, 9.137, 7.459], [10.433, 4.972, 9.888], [9.648, 0.966, 12.511], [6.357, 6.714, 10.522], [2.276, 10.175, 13.86], [3.603, 9.623, 13.076], [0.465, 4.179, 5.794], [3.65, 2.209, 5.517], [4.847, 9.147, 13.971], [7.046, 10.033, 23.682], [1.798, 3.022, 23.699], [6.277, 8.221, 19.13], [1.798, 10.027, 23.687], [4.241, 6.519, 23.748], [3.938, 10.38, 17.413], [5.67, 3.022, 22.208], [9.485, 3.026, 23.745], [7.045, 3.03, 23.675], [0.425, 10.028, 22.215], [9.487, 6.53, 23.739], [5.858, 5.72, 15.312], [6.565, 4.053, 17.642], [8.913, 5.378, 18.964], [3.494, 4.288, 19.253], [3.813, 2.753, 14.562], [7.284, 4.563, 19.592], [1.798, 6.53, 23.698], [4.241, 3.017, 23.743], [0.427, 3.029, 22.224], [1.416, 2.609, 16.937], [2.381, 6.811, 18.45], [9.81, 4.777, 21.93], [7.302, 4.142, 15.56], [1.834, 8.275, 21.735], [0.315, 10.103, 20.101], [6.008, 9.968, 20.085], [5.258, 8.769, 17.466], [7.082, 8.277, 21.73], [1.492, 8.439, 19.548], [9.808, 8.278, 21.924], [5.447, 1.245, 18.077], [1.837, 4.78, 21.742], [8.34, 8.278, 23.312], [3.09, 1.27, 23.32], [6.8, 1.263, 19.568], [1.046, 4.267, 17.767], [7.084, 4.785, 21.726], [10.005, 1.449, 19.64], [4.241, 10.02, 23.746], [8.336, 2.702, 19.78], [9.487, 10.028, 23.738], [8.337, 1.277, 23.309], [7.081, 1.278, 21.724], [7.487, 10.063, 15.653], [6.094, 6.37, 19.874], [9.809, 1.281, 21.925], [4.554, 1.271, 21.924], [3.046, 1.859, 17.686], [8.528, 2.306, 15.798], [4.559, 4.774, 21.933], [3.09, 8.269, 23.321], [5.776, 3.045, 20.005], [1.796, 7.389, 16.608], [8.337, 4.777, 23.312], [8.962, 0.572, 16.554], [5.671, 10.023, 22.213], [0.594, 3.069, 20.098], [8.347, 0.477, 18.518], [3.007, 9.597, 18.952], [1.834, 1.282, 21.736], [4.557, 8.271, 21.93], [0.603, 6.583, 20.151], [7.047, 6.529, 23.691], [0.301, 6.166, 16.201], [0.428, 6.528, 22.221], [5.676, 6.524, 22.218], [3.093, 4.771, 23.326], [1.655, 4.915, 19.54], [1.697, 2.784, 14.976], [0.27, 8.288, 17.887], [7.814, 8.034, 17.955], [8.21, 6.18, 16.099], [8.807, 4.373, 14.284], [0.139, 0.391, 15.322], [0.665, 8.291, 14.886], [7.69, 7.82, 11.702], [5.912, 2.916, 14.566], [2.661, 4.99, 12.019], [4.105, 0.536, 12.314], [3.109, 2.79, 12.585], [6.727, 7.851, 15.669], [4.631, 3.219, 18.143], [3.799, 4.837, 13.892], [7.918, 7.711, 13.85], [9.692, 6.499, 14.201], [9.185, 6.193, 11.922], [0.094, 1.381, 17.735], [10.126, 2.626, 13.803], [6.164, 0.516, 14.234], [4.274, 0.998, 15.419], [9.399, 6.723, 17.659], [3.443, 6.744, 15.691]]}, "structure_after_r2SCAN": {"cell_angstrom": [10.5, 10.5, 29.0], "elements": "Si O O Si O O O O O O O O O O Si O O O O Si O Si O Si O O O Si O O Si O Si Si O O O O O Si O O Si Si Si Si Si O O O O O O Si Si O O O Si Si Si Si O O O O O O Si Si O O O O Hf O O Hf Hf O O Hf O O O O O Hf Hf O O Hf Hf O O Hf O O O O O Hf O O O Hf Hf Hf O O Hf O O O Hf O O O O O O O O Hf O Hf Hf Hf Hf O O O O O O O O Hf Hf Hf Hf O O O O O O O Sm O Sm O O Sm Zr O O Sm O O Sm Sm O Zr O", "tags": "100111110011010010000000101011011001100100010100000110010011110011111001221221222221111112221121211121212221121212221122112211212111221212221111111111111111111111111", "positions_angstrom": [[5.43, 5.43, 9.888], [6.033, 1.217, 6.289], [3.886, 8.082, 8.605], [2.827, 1.538, 11.619], [1.315, 1.039, 11.668], [1.11, 6.806, 12.231], [10.128, 0.528, 9.764], [6.389, 4.148, 10.251], [4.447, 2.524, 8.015], [1.002, 2.716, 5.252], [2.006, 9.569, 16.328], [6.948, 1.671, 10.386], [8.086, 0.843, 7.975], [1.539, 7.845, 9.782], [3.244, 1.565, 8.545], [6.092, 9.52, 7.821], [0.258, 4.272, 12.506], [9.304, 9.105, 8.024], [6.905, 5.936, 6.017], [1.547, 9.244, 5.856], [5.449, 5.414, 8.268], [9.769, 4.477, 8.485], [0.288, 3.91, 7.384], [2.596, 6.413, 5.979], [6.75, 10.286, 12.372], [10.462, 9.365, 5.577], [7.932, 9.754, 10.144], [6.982, 0.121, 6.991], [3.564, 4.046, 16.301], [3.945, 5.201, 10.429], [2.14, 1.703, 5.867], [8.616, 3.507, 11.446], [3.896, 5.424, 15.386], [4.805, 9.402, 8.792], [7.857, 9.764, 5.923], [8.648, 3.315, 8.929], [2.863, 8.686, 11.894], [8.753, 5.523, 7.794], [1.642, 5.239, 5.381], [1.017, 9.764, 15.009], [5.622, 3.816, 6.116], [9.032, 7.354, 5.96], [8.516, 5.862, 6.23], [6.692, 0.147, 10.832], [4.952, 2.414, 6.465], [-0.075, 0.276, 11.37], [9.152, 8.893, 6.388], [4.192, 6.049, 5.959], [2.104, 0.169, 5.315], [2.278, 7.878, 5.274], [9.487, 4.816, 5.369], [3.044, 1.955, 10.084], [0.162, 9.17, 11.571], [5.515, 5.344, 6.632], [2.284, 7.912, 8.356], [5.39, 9.83, 10.252], [2.138, 6.531, 7.534], [2.01, 1.713, 7.503], [8.915, 10.35, 8.963], [1.406, 8.12, 11.392], [9.671, 4.775, 11.406], [7.621, 3.152, 10.189], [3.814, 0.082, 8.383], [1.738, 9.137, 7.459], [10.421, 4.906, 9.919], [9.353, 0.88, 12.36], [6.093, 6.759, 10.504], [2.042, 10.17, 13.834], [3.411, 9.629, 13.107], [0.465, 4.179, 5.794], [3.65, 2.209, 5.517], [4.636, 9.149, 14.021], [6.674, 10.049, 23.64], [1.426, 3.038, 23.657], [5.971, 8.214, 19.159], [1.426, 10.043, 23.645], [3.869, 6.535, 23.706], [3.617, 10.387, 17.44], [5.298, 3.038, 22.165], [9.113, 3.042, 23.703], [6.673, 3.045, 23.633], [0.053, 10.043, 22.173], [9.115, 6.545, 23.697], [5.497, 5.604, 15.331], [6.221, 4.015, 17.635], [8.574, 5.328, 18.963], [3.165, 4.323, 19.214], [3.478, 2.744, 14.567], [6.935, 4.563, 19.571], [1.426, 6.545, 23.655], [3.869, 3.033, 23.701], [0.055, 3.044, 22.182], [1.172, 2.719, 16.992], [2.035, 6.846, 18.474], [9.438, 4.793, 21.888], [6.973, 4.108, 15.571], [1.462, 8.291, 21.693], [-0.041, 10.141, 20.054], [5.662, 9.99, 20.057], [4.936, 8.785, 17.52], [6.71, 8.292, 21.688], [1.112, 8.472, 19.541], [9.437, 8.294, 21.882], [5.165, 1.235, 18.024], [1.465, 4.795, 21.7], [7.968, 8.293, 23.27], [2.718, 1.286, 23.278], [6.491, 1.251, 19.53], [0.672, 4.369, 17.768], [6.712, 4.801, 21.684], [9.684, 1.498, 19.577], [3.869, 10.035, 23.704], [8.0, 2.708, 19.758], [9.115, 10.043, 23.696], [7.965, 1.293, 23.267], [6.709, 1.294, 21.682], [7.268, 9.898, 15.711], [5.731, 6.36, 19.855], [9.437, 1.296, 21.883], [4.182, 1.286, 21.882], [2.707, 1.827, 17.803], [7.955, 2.066, 15.661], [4.187, 4.789, 21.89], [2.718, 8.285, 23.279], [5.428, 3.022, 19.981], [1.49, 7.448, 16.63], [7.965, 4.793, 23.27], [8.672, 0.486, 16.542], [5.299, 10.039, 22.171], [0.271, 3.097, 20.046], [8.058, 0.463, 18.504], [2.646, 9.587, 18.94], [1.462, 1.298, 21.694], [4.186, 8.287, 21.888], [0.192, 6.611, 20.098], [6.675, 6.544, 23.649], [0.034, 6.204, 16.223], [0.056, 6.544, 22.178], [5.304, 6.539, 22.176], [2.721, 4.786, 23.284], [1.338, 4.975, 19.522], [1.391, 2.739, 15.019], [-0.073, 8.329, 17.846], [7.495, 7.961, 17.988], [7.896, 6.053, 16.154], [8.513, 4.268, 14.332], [-0.193, 0.338, 15.233], [0.447, 8.276, 14.834], [7.472, 7.862, 11.694], [5.569, 2.974, 14.53], [2.451, 5.034, 11.942], [3.901, 0.524, 12.322], [2.963, 2.822, 12.567], [6.334, 7.782, 15.685], [4.303, 3.189, 18.164], [3.356, 4.871, 13.977], [7.654, 7.603, 13.856], [9.503, 6.403, 14.159], [8.949, 6.148, 11.802], [-0.292, 1.573, 17.626], [9.84, 2.513, 13.768], [6.018, 0.638, 14.343], [3.963, 1.032, 15.455], [9.092, 6.675, 17.677], [3.21, 6.778, 15.824]]}, "notes_on_the_results": {"known_limit": "Where our DFT code holds a lanthanide's 4f shell in the core, it uses pslibrary's PAW files with an added f projector. That projector was set by agreement with VASP, so a repeat in VASP isn't wholly independent. "}, "run_times": ["melt and quench of 2 cells with the learned potential PET-MAD, 64 runs (165 atoms): 2,221 to 6,675 s each on 4 vCPUs (AMD EPYC, Intel Xeon).", "r²SCAN relaxation in our DFT code, 128 runs (165 atoms): 161 to 1,222 s each on 16 vCPUs (AMD EPYC, Intel Xeon).", "HSE06 single point in our DFT code, 4 runs (165 atoms): 526 to 1,057 s each on 16 vCPUs (AMD EPYC, Intel Xeon)."]}